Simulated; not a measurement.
{"title": "Br* + H* → HBr(g), at an adatom and the nearest rest atom (Ge–Br and Sn–H) on Ge(111)-2×2 with adatoms", "sort": "recombinative desorption", "process": "epitaxy on Ge from the vapour, or its doping, pretreatment or contamination", "equation": "Br* + H* → HBr(g)", "surface": "Ge(111)-2×2 with adatoms: one adatom over a second-layer atom (the T4 site) and one rest atom in each 2×2 unit, as a model of the clean face's larger reconstruction. It is clean but for the reacting site. The site is an adatom and the nearest rest atom (Ge and Sn), of which the first bears Br and the second H. In the equation, * marks a group on the surface.", "series": [{"series": "recombinative desorption, as the reaction changes (crystal: Ge; face: (111)-2×2 with adatoms; cover of the other sites: none; site: an adatom and the nearest rest atom; site's atoms: Ge and Sn)", "what_changes": "the reaction", "here": "Br* + H* → HBr(g), at an adatom and the nearest rest atom (Ge–Br and Sn–H)"}, {"series": "recombinative desorption, as the site's atoms change (reaction: Br* + H* → HBr(g); crystal: Ge; face: (111)-2×2 with adatoms; cover of the other sites: none; site: an adatom and the nearest rest atom)", "what_changes": "the site's atoms", "here": "at an adatom and the nearest rest atom (Ge–Br and Sn–H)"}, {"series": "recombinative desorption, as the face changes (reaction: Br* + H* → HBr(g); crystal: Ge; cover of the other sites: none; site's atoms: Ge and Sn)", "what_changes": "the face", "here": "(111)-2×2 with adatoms, at an adatom and the nearest rest atom (Ge–Br and Sn–H)"}], "method": {"slab": "The slab has 8 atomic layers, and was built at the bulk's r²SCAN+rVV10 lattice constants. Its lowest two layers are held, as is the underside's ending of H. The top's reconstruction and cover were chosen, and weren't tested against others. For this record DFT relaxed all but the 36 held atoms of the slab's 113 (SnGe₉₈H₁₃Br), in a periodic cell of 13.86 by 13.86 Å at 60° (1.66 nm²) that is 30 Å high.", "dft": "Plane-wave PAW DFT in our DFT code, with a cutoff of 510 eV (around which the plane waves fade out), a 2×2 mesh of k-points shifted from Γ by 0.5 and 0.5 of a step, Gaussian smearing of 0.02 eV and a dipole correction. Each gas is one molecule in a box, at the same cutoff. Structures were converged on r²SCAN+rVV10's own forces, to 0.03 eV/Å unless a doubt says otherwise, by our optimiser, in which a learned potential only chooses the next point. Each energy is then a single point with a search for lower electronic states, magnetic ones included. The values in HSE06-D3(BJ), rev-vdW-DF2 and RPBE are such single points on r²SCAN+rVV10's structures, and not those methods' own minima or saddles. RPBE has no dispersion term, so can put a state that dispersion binds, as it does a large adsorbed molecule, far too high. The values on a finer k-mesh are single points on the same structures.", "search": "Paths were searched with the potential PET-MAD (PET-MAD-S 1.6, learned from r²SCAN without spin), with D3(BJ) added. From 2 choices of reacting atoms it relaxed 95 poses with the bonds half made, tried to climb from 2 of them to saddles, and drove the bonds from 10 other starts, and found 12 paths, repeats included. One of the lowest paths was then tried in DFT. Each saddle has a negative curvature in DFT, and was followed down on both sides. A lower path, or another reaction altogether, may exist.", "zero_point_terms": "They are harmonic, from the vibrations of 11 atoms at and around the reacting bonds, with all the others held. Each is for r²SCAN+rVV10's own states, and needn't suit a method whose value is between others."}, "known_errors": ["This sort of step missed our check against measurements. Against 6 measured barriers to the desorption of H₂ from Si, Ge and diamond, and of HCl and HBr from Ge, with zero-point terms added and the lowest of our mechanisms for each, r²SCAN+rVV10 was off by 0.33 eV on average (15% of their mean size), and too high in 4. On the same structures the error was 0.34 eV (15%) in HSE06-D3(BJ), 0.43 eV (19%) in rev-vdW-DF2, 0.49 eV (21%) in RPBE. Of 8 differences over 0.3 eV between those cases, r²SCAN+rVV10 had the right sign in 8, and was off by 0.63 eV (39%) on average. Most of the references rest on desorption peaks with an assumed prefactor, and are uncertain by about 15%. The largest misses, on diamond, are each for one mechanism. ", "In 94 random steps of this kind, a second search with two to four times the tries found a path more than 0.1 eV lower, or one with no barrier, in 6, where barriers averaged 1.0 eV. Six slower ones hadn't ended, and neither search can find a mechanism that wasn't among its routes.", "On our structures, mostly of non-metals, VASP's single points repeated 133 of r²SCAN+rVV10's barriers to 0.008 eV on average (1% of their mean size), and 159 reaction energies to 0.012 eV (1%). A finer k-mesh moved such values by under 0.01 eV on average (under 1%), and by 0.17 eV at most.", "Energies are electronic ones, extrapolated to no smearing, with no zero-point, thermal or entropy terms and no spin–orbit coupling. They hold for this slab and coverage, and the slab's size wasn't varied for this case."], "reacting_bonds": {"site_and_mechanism": "the two groups join and leave", "bonds_to_form": ["Br113–H112"], "bonds_to_break": ["Sn3–H112"], "bonds_free_to_break_or_stay": ["Ge110–Br113"]}, "outcome": "One saddle was found on the path. The path's largest rise is from the surface before the step to the products apart.", "values": [{"quantity": "barrier", "definition": "The energy of the saddle less that of the surface before the step.", "eV": {"r²SCAN+rVV10": 1.02, "HSE06-D3(BJ)": 1.13, "rev-vdW-DF2": 0.77, "RPBE": 0.9, "r²SCAN+rVV10 on a finer k-mesh": 1.02}, "agreement": "The slab's 3 methods with dispersion span 0.36 eV, or 35% of r²SCAN+rVV10's value.", "zero_point_term_to_add_eV": {"r²SCAN+rVV10": -0.08}}, {"quantity": "reverse barrier", "definition": "The energy of the saddle less that of the path's end.", "eV": {"r²SCAN+rVV10": 0.07, "HSE06-D3(BJ)": 0.16, "rev-vdW-DF2": 0.1, "RPBE": 0.18, "r²SCAN+rVV10 on a finer k-mesh": 0.07}, "agreement": "The slab's 3 methods with dispersion span 0.09 eV.", "zero_point_term_to_add_eV": {"r²SCAN+rVV10": -0.05}}, {"quantity": "largest rise", "definition": "Each method's own largest rise from one state to a later one, between the reactants and the products, among the states that it calculated. In r²SCAN+rVV10 it's from the surface before the step to the products apart.", "eV": {"r²SCAN+rVV10": 1.22, "HSE06-D3(BJ)": 1.3, "rev-vdW-DF2": 0.9, "RPBE": 0.9, "r²SCAN+rVV10 on a finer k-mesh": 1.22}, "agreement": "The slab's 3 methods with dispersion span 0.40 eV, or 33% of r²SCAN+rVV10's value.", "zero_point_term_to_add_eV": {"r²SCAN+rVV10": -0.04}}, {"quantity": "reaction energy", "definition": "The energy of the products apart less that of the surface before the step. It's negative where the step releases energy. The surface after is the lowest of 2 relaxed forms.", "eV": {"r²SCAN+rVV10": 1.22, "HSE06-D3(BJ)": 1.3, "rev-vdW-DF2": 0.9, "RPBE": 0.72, "r²SCAN+rVV10 on a finer k-mesh": 1.22}, "agreement": "The slab's 3 methods with dispersion agree on the sign, and span 0.40 eV, or 33% of r²SCAN+rVV10's value. RPBE, without dispersion, has the same sign as r²SCAN+rVV10.", "zero_point_term_to_add_eV": {"r²SCAN+rVV10": -0.04}}, {"quantity": "reaction energy before anything leaves", "definition": "The energy of the path's end less that of the surface before the step.", "eV": {"r²SCAN+rVV10": 0.95, "HSE06-D3(BJ)": 0.97, "rev-vdW-DF2": 0.66, "RPBE": 0.71, "r²SCAN+rVV10 on a finer k-mesh": 0.95}, "agreement": "The slab's 3 methods with dispersion agree on the sign, and span 0.31 eV, or 33% of r²SCAN+rVV10's value. RPBE, without dispersion, has the same sign as r²SCAN+rVV10.", "zero_point_term_to_add_eV": {"r²SCAN+rVV10": -0.03}}, {"quantity": "desorption energy of what leaves", "definition": "The energy of the products apart less that of the path's end. It includes the surface's relaxation afterwards, and no barrier to it was searched for.", "eV": {"r²SCAN+rVV10": 0.27, "HSE06-D3(BJ)": 0.33, "rev-vdW-DF2": 0.24, "RPBE": 0.01, "r²SCAN+rVV10 on a finer k-mesh": 0.27}, "agreement": "The slab's 3 methods with dispersion agree on the sign, and span 0.09 eV, or 33% of r²SCAN+rVV10's value.", "zero_point_term_to_add_eV": {"r²SCAN+rVV10": -0.02}}], "rate_constants": {"about": "log₁₀ of rates in s⁻¹ over one saddle at one site, by harmonic transition-state theory. Each takes its method's energies, and r²SCAN+rVV10's quantum vibrations of the atoms that the zero-point terms cover, with those under 50 cm⁻¹ raised to that. The spread is that of the methods with dispersion. It isn't the whole error, since tunnelling, other paths, anharmonic motion and the other atoms' entropy are left out. None is given where a barrier is too low for the theory, or from a molecule that the method binds by under 3kT. They haven't been checked against measurements, and aren't rates of growth or etching.", "tables": [{"of": "From the surface before the step over the saddle. The products lie above this saddle, so the whole step can be far slower.", "rates": [{"celsius": 300, "log10_per_second": {"r²SCAN+rVV10": 4.7, "HSE06-D3(BJ)": 3.7, "rev-vdW-DF2": 6.8, "RPBE": 5.7}, "spread_in_decades": 3.1}, {"celsius": 400, "log10_per_second": {"r²SCAN+rVV10": 5.9, "HSE06-D3(BJ)": 5.1, "rev-vdW-DF2": 7.8, "RPBE": 6.8}, "spread_in_decades": 2.7}, {"celsius": 500, "log10_per_second": {"r²SCAN+rVV10": 6.9, "HSE06-D3(BJ)": 6.1, "rev-vdW-DF2": 8.5, "RPBE": 7.6}, "spread_in_decades": 2.4}]}, {"of": "Backwards from the path's end over the saddle. The molecule can desorb instead, so this doesn't rank gases by how readily they react.", "rates": [{"celsius": 300, "log10_per_second": {"r²SCAN+rVV10": null, "HSE06-D3(BJ)": 10.9, "rev-vdW-DF2": 11.4, "RPBE": null}}, {"celsius": 400, "log10_per_second": {"r²SCAN+rVV10": null, "HSE06-D3(BJ)": 11.1, "rev-vdW-DF2": 11.5, "RPBE": null}}, {"celsius": 500, "log10_per_second": {"r²SCAN+rVV10": null, "HSE06-D3(BJ)": 11.2, "rev-vdW-DF2": 11.6, "RPBE": null}}]}]}, "states": {"about": "All of these are r²SCAN+rVV10's, unless a key names another method. An atom's number is its place in the cell, and a bonded neighbour is any atom within about 1.3 times the sum of the covalent radii, which at a saddle can be a mere contact. Energies count from the surface before the step, with any arriving gas far away. An imaginary wavenumber is from DFT's curvature along a direction that the optimiser's model gave, so its size is a lower limit. Stiff vibrations are the harmonic ones above 1300 cm⁻¹, of the atoms around the reacting bonds alone. Bader's charges are left out where their basins were doubtful, and on a slab with covalent bonds between like atoms, where their signs can mislead. Löwdin's are on another scale, and are too positive by the electrons that their orbitals miss, as their mean shows. A slab's gap and edges are those of the whole thin slab at its k-points, surface states and underside included, so they aren't the material's own. Those points omit Γ, so they can overstate even the slab's gap, and serve only to compare states. Where a molecule has no bound empty level, its LUMO is a state of its box. The dipole is the whole cell's, and is positive where its positive end is on top.", "in_order": [{"state": "the surface before the step", "is": "a minimum", "energy_eV": 0.0, "lengths_Å": {"Br113–H112": 5.03, "Sn3–H112": 1.72, "Ge110–Br113": 2.35}, "stiff_vibrations_per_cm": [1862], "bonded_neighbours_Å": {"Sn3": "H112 1.72, Ge15 2.58, Ge14 2.58, Ge17 2.58", "Ge110": "Br113 2.35, Ge4 2.62, Ge2 2.63, Ge6 2.63, Ge16 2.86", "H112": "Sn3 1.72", "Br113": "Ge110 2.35"}, "loewdin_charges_e": {"Sn3": 0.35, "Ge110": 0.25, "H112": -0.07, "Br113": -0.2, "mean of all atoms": 0.03}, "gap_eV": {"r²SCAN+rVV10": 0.51, "HSE06-D3(BJ)": 0.78}, "band_edges_from_the_vacuum_eV": {"r²SCAN+rVV10": {"highest_filled": -5.11, "lowest_empty": -4.6}, "HSE06-D3(BJ)": {"highest_filled": -5.21, "lowest_empty": -4.43}}, "dipole_e_Å": -0.54}, {"state": "the path's start", "is": "a minimum", "energy_eV": 0.0, "lengths_Å": {"Br113–H112": 5.03, "Sn3–H112": 1.72, "Ge110–Br113": 2.35}}, {"state": "the saddle", "is": "a saddle", "energy_eV": 1.02, "lengths_Å": {"Br113–H112": 1.69, "Sn3–H112": 2.02, "Ge110–Br113": 2.91}, "angles_deg": {"Sn3–H112–Br113": 163, "Ge110–Br113–H112": 94}, "imaginary_wavenumber_per_cm": 163, "bonded_neighbours_Å": {"Sn3": "H112 2.02, Ge14 2.62, Ge17 2.63, Ge15 2.63", "Ge110": "Ge2 2.59, Ge6 2.60, Ge16 2.69, Ge4 2.80, Br113 2.91", "H112": "Br113 1.69, Sn3 2.02", "Br113": "H112 1.69, Ge110 2.91"}, "loewdin_charges_e": {"Sn3": 0.16, "Ge110": 0.16, "H112": 0.08, "Br113": -0.2, "mean of all atoms": 0.03}, "gap_eV": {"r²SCAN+rVV10": 0.55, "HSE06-D3(BJ)": 0.82}, "dipole_e_Å": -0.51}, {"state": "the path's end", "is": "a minimum", "energy_eV": 0.95, "lengths_Å": {"Br113–H112": 1.48, "Sn3–H112": 2.41, "Ge110–Br113": 3.49}, "stiff_vibrations_per_cm": [1899], "bonded_neighbours_Å": {"Sn3": "Ge15 2.64, Ge14 2.65, Ge17 2.65", "Ge110": "Ge16 2.61, Ge2 2.62, Ge6 2.62, Ge4 2.66", "H112": "Br113 1.48", "Br113": "H112 1.48"}, "loewdin_charges_e": {"Sn3": 0.09, "Ge110": 0.14, "H112": 0.14, "Br113": -0.16, "mean of all atoms": 0.03}, "gap_eV": {"r²SCAN+rVV10": 0.56, "HSE06-D3(BJ)": 0.84}, "dipole_e_Å": -0.47}, {"state": "the surface after the step", "is": "a minimum", "bonded_neighbours_Å": {"Sn3": "Ge14 2.67, Ge15 2.67, Ge17 2.67", "Ge110": "Ge16 2.59, Ge4 2.62, Ge2 2.63, Ge6 2.64"}, "loewdin_charges_e": {"Sn3": 0.1, "Ge110": 0.11, "mean of all atoms": 0.03}, "gap_eV": {"r²SCAN+rVV10": 0.57, "HSE06-D3(BJ)": 0.84}, "band_edges_from_the_vacuum_eV": {"r²SCAN+rVV10": {"highest_filled": -4.76, "lowest_empty": -4.19}, "HSE06-D3(BJ)": {"highest_filled": -4.83, "lowest_empty": -3.99}}, "dipole_e_Å": -0.25}, {"state": "the leaving gas", "is": "a molecule of HBr", "lengths_Å": {"Br113–H112": 1.42}, "stiff_vibrations_per_cm": [2636], "bonded_neighbours_Å": {"H112": "Br113 1.42", "Br113": "H112 1.42"}, "loewdin_charges_e": {"H112": 0.22, "Br113": -0.14, "mean of all atoms": 0.04}, "homo_lumo_gap_eV": {"r²SCAN+rVV10": 6.8, "HSE06-D3(BJ)": 7.32}}]}, "structures": {"about": "Positions in Å of the reacting groups and the atoms that hold them, with the vacuum along +z. The slab is periodic in its plane, so two bonded atoms may be printed a cell apart. The minima and saddles are r²SCAN+rVV10's.", "the path's start": "Ge2 9.41 0.15 18.10; Sn3 5.77 2.00 18.40; Ge4 12.51 2.00 18.10; Ge6 9.40 3.86 18.10; Ge14 7.00 -0.07 17.48; Ge15 3.36 2.01 17.45; Ge16 10.40 2.01 16.82; Ge17 7.00 4.08 17.48; Ge110 10.41 2.01 19.67; H112 5.74 2.00 20.11; Br113 10.40 2.01 22.02", "the saddle": "Ge2 9.32 0.10 18.02; Sn3 5.78 2.00 18.77; Ge4 12.57 2.00 18.08; Ge6 9.31 3.91 18.02; Ge14 6.91 0.03 17.46; Ge15 3.47 2.01 17.52; Ge16 10.42 2.01 16.87; Ge17 6.90 3.98 17.46; Ge110 10.19 2.01 19.55; H112 6.85 2.00 20.48; Br113 8.12 2.01 21.60", "the path's end": "Ge2 9.31 0.09 18.02; Sn3 5.76 2.00 18.92; Ge4 12.58 2.01 18.04; Ge6 9.31 3.93 18.03; Ge14 6.88 0.07 17.49; Ge15 3.52 2.01 17.51; Ge16 10.39 2.01 16.86; Ge17 6.88 3.94 17.49; Ge110 10.35 2.01 19.47; H112 7.01 2.01 20.98; Br113 8.01 2.01 22.07"}, "run_times": ["relaxations with the learned potential PET-MAD and D3(BJ) (113 atoms): 40 s on 8 vCPUs (AMD EPYC).", "search for the step's paths with the learned potential PET-MAD and D3(BJ) (113 atoms): 537 s on 16 vCPUs (AMD EPYC).", "r²SCAN+rVV10 relaxation in our DFT code, with the learned potential PET-MAD choosing the steps, 3 runs (111 to 113 atoms): 142 to 663 s each on 16 vCPUs (AMD EPYC, Intel Xeon).", "r²SCAN+rVV10 single point in our DFT code, with a search for lower electronic states, 4 runs (111 to 113 atoms): 509 to 724 s each on 16 vCPUs (AMD EPYC, Intel Xeon).", "r²SCAN+rVV10 search for saddles and their ends in our DFT code, with the learned potential PET-MAD choosing the steps (113 atoms): 1,349 s on 32 vCPUs (AMD EPYC).", "r²SCAN+rVV10 single point in our DFT code, with a search for lower electronic states, 3 runs (113 atoms): 268 to 298 s each on 32 vCPUs (AMD EPYC).", "r²SCAN+rVV10 relaxation of a molecule in our DFT code, with the learned potential PET-MAD choosing the steps (2 atoms): 35 s on 8 vCPUs (Intel Xeon).", "r²SCAN+rVV10 single point of a molecule in our DFT code, with a search for lower electronic states, 2 runs (2 atoms): 18 to 43 s each on 8 vCPUs (AMD EPYC, Intel Xeon).", "rev-vdW-DF2 single point of a molecule in our DFT code, with a search for lower electronic states (2 atoms): 21 s on 8 vCPUs (AMD EPYC 9755).", "RPBE single point of a molecule in our DFT code, with a search for lower electronic states (2 atoms): 8 s on 8 vCPUs (AMD EPYC 9755).", "HSE06-D3(BJ) single point of a molecule in our DFT code, with a search for lower electronic states (2 atoms): 13 s on 8 vCPUs (AMD EPYC).", "rev-vdW-DF2 single point in our DFT code, with a search for lower electronic states (113 atoms): 523 s on 16 vCPUs (AMD EPYC 9755).", "RPBE single point in our DFT code, with a search for lower electronic states (113 atoms): 368 s on 16 vCPUs (AMD EPYC).", "HSE06-D3(BJ) single point in our DFT code, with a search for lower electronic states (113 atoms): 39 s on one H100.", "r²SCAN+rVV10 single point in our DFT code, with a search for lower electronic states (113 atoms): 618 s on 60 vCPUs (AMD EPYC).", "rev-vdW-DF2 single points on 3 structures in our DFT code, with a search for lower electronic states (113 atoms): 863 s on 16 vCPUs (AMD EPYC).", "RPBE single points on 3 structures in our DFT code, with a search for lower electronic states (113 atoms): 1,439 s on 16 vCPUs (Intel Xeon).", "HSE06-D3(BJ) single points on 3 structures in our DFT code, with a search for lower electronic states (113 atoms): 109 s on one H100.", "r²SCAN+rVV10 single points on 3 structures in our DFT code, with a search for lower electronic states (113 atoms): 1,675 s on 60 vCPUs (AMD EPYC).", "r²SCAN+rVV10 force constants by finite differences in our DFT code, 4 runs (111 to 113 atoms): 1,832 to 2,655 s each on 16 vCPUs (AMD EPYC, Intel Xeon 6975P-C).", "r²SCAN+rVV10 force constants by finite differences in our DFT code (2 atoms): 24 s on 8 vCPUs (AMD EPYC)."]}